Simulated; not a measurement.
{"formula": "Zr3NbAl8", "space_group": "R3m", "property": "electric field gradients and quadrupole couplings", "method": {"name": "r²SCAN", "program": "dft", "known_error": "In our tests on 74 crystals, 83 quadrupole couplings of various elements lay typically 10% from the measured ones, and within 25% four times in five, though small ones can be far off."}, "notes": ["The gradients are for atoms at rest. Vzz is the tensor's principal value of largest size. A coupling is the size of eQVzz/h, for the isotope's tabulated quadrupole moment Q (Stone, IAEA, INDC(NDS)-0833, 2021). A site's number counts its element's sites in the structure's order."], "caution": "Some of these results are doubtful; see the notes after them.", "structure": {"cell": {"a": 5.255, "c": 25.757}, "sites": [["Zr", "3a", 0, 0, 0], ["Zr", "3a", 0, 0, 0.1261], ["Zr", "3a", 0, 0, 0.503], ["Nb", "3a", 0, 0, 0.6255], ["Al", "3a", 0, 0, 0.3135], ["Al", "3a", 0, 0, 0.8138], ["Al", "9b", 0.1664, 0.8336, 0.8975], ["Al", "9b", 0.1668, 0.8332, 0.3964]], "relaxed_in": "r²SCAN", "starting_structure": "a calculated one from the Alexandria database"}, "values": {"sites": {"Zr1": {"Vzz_1e21_V_per_m2": -0.32, "asymmetry": 0.0, "isotope": "91Zr", "quadrupole_coupling_size_MHz": 1.36, "highest_NQR_line_MHz": 0.407}, "Zr2": {"Vzz_1e21_V_per_m2": -0.39, "asymmetry": 0.0, "isotope": "91Zr", "quadrupole_coupling_size_MHz": 1.66, "highest_NQR_line_MHz": 0.498}, "Zr3": {"Vzz_1e21_V_per_m2": -0.1, "asymmetry": 0.0, "isotope": "91Zr", "quadrupole_coupling_size_MHz": 0.423, "highest_NQR_line_MHz": 0.127}, "Nb": {"Vzz_1e21_V_per_m2": -0.08, "asymmetry": 0.0, "isotope": "93Nb", "quadrupole_coupling_size_MHz": 0.624, "highest_NQR_line_MHz": 0.104}, "Al1": {"Vzz_1e21_V_per_m2": 0.22, "asymmetry": 0.0, "Vzz_axis": "along c", "isotope": "27Al", "quadrupole_coupling_size_MHz": 0.784, "highest_NQR_line_MHz": 0.235}, "Al2": {"Vzz_1e21_V_per_m2": 0.82, "asymmetry": 0.0, "Vzz_axis": "along c", "isotope": "27Al", "quadrupole_coupling_size_MHz": 2.9, "highest_NQR_line_MHz": 0.869}, "Al3": {"Vzz_1e21_V_per_m2": 0.51, "asymmetry": 0.63, "Vzz_axis": "at 30° to its shortest bond (to Al)", "isotope": "27Al", "quadrupole_coupling_size_MHz": 1.8, "highest_NQR_line_MHz": 0.507}, "Al4": {"Vzz_1e21_V_per_m2": 0.56, "asymmetry": 0.93, "Vzz_axis": "at 42° to its shortest bond (to Al)", "isotope": "27Al", "quadrupole_coupling_size_MHz": 1.99, "highest_NQR_line_MHz": 0.533}}}, "ground_state": {"method": "r²SCAN", "program": "dft", "energy_above_hull_meV_per_atom": 32, "magnetic_order": "none"}, "notes_on_the_results": {"notes": ["By Löwdin's projections, Al2's p orbital along the axis of Vzz holds 0.68 electrons, and the two across it 0.84 each on average; Al3's p orbital along the axis of Vzz holds 0.69 electrons, and the two across it 0.82 each on average; Al4's p orbital along the axis of Vzz holds 0.69 electrons, and the two across it 0.83 each on average. These counts move charge from anions to cations, so they compare only between sites with like neighbours, and to about 0.03 electron. In our tests an imbalance of under 0.2 electron followed the gradient poorly.", "At Zr1, Zr2, Zr3 and Nb, a coarser mesh of k-points may change the gradient by up to a quarter, or by 0.04 × 10²¹ V/m² where it is small.", "Where the asymmetry is near 1, Vzz's sign and axis say little."]}, "run_times": {"this_property": ["r²SCAN single point with electric field gradients (12 atoms, 864 k-points): 8 s on 16 vCPUs (AMD EPYC).", "r²SCAN single point with electric field gradients (12 atoms, 500 k-points): 22 s on 4 vCPUs (AMD EPYC).", "r²SCAN single point (12 atoms, 500 k-points): 23 s on 4 vCPUs (AMD EPYC).", "Together these used 5.1 vCPU-minutes."]}}